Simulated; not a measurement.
{"formula": "C13H17FO2", "space_group": "C2", "property": "relaxed structure and formation energy", "method": {"name": "r²SCAN+rVV10", "program": "dft", "known_error": "On molecular and organic crystals with hydrogen in our tests, none with a Hubbard U, it put 14 formation energies 0.1 eV per atom below their measured enthalpies, and made volumes 5% too small, on average. Its competing phases and elements may have used any of our builds. Put on one zero, their energies agreed within 0.13 meV per atom in nine of ten, but about one magnetic run in fifty ended in another state."}, "notes": ["The hull is built from a list of measured and predicted phases of these elements, in the same method. Most of those were relaxed by a learned potential and then loosely by DFT, which in a few left the potential's cell as it was.", "The formation energy leaves out zero-point energy, which matters with so much hydrogen.", "The cohesive energy is relative to free atoms, and not to free molecules.", "An organic compound can lie far above the hull and still keep, since its bonds change only over high barriers.", "The groups are judged by their atoms' distances, and leave out bonds to metals.", "A label such as C1 counts that element's sites, in the structure's order.", "The formation energy is relative to graphite, H₂ molecules, O₂ molecules and F₂ molecules.", "Our list of phases has no other structure of this formula, so none was compared.", "In a crystal of molecules, the gap in r²SCAN+rVV10 was typically 35 to 45% narrower than by G₀W₀ in our tests."], "structure": {"cell": {"a": 16.561, "b": 5.742, "c": 12.509, "beta": 102.43}, "sites": [["C", "4c", 0.0381, 0, 0.3819], ["C", "4c", 0.0591, 0.9649, 0.1896], ["C", "4c", 0.096, 0.913, 0.3103], ["C", "4c", 0.1095, 0.6518, 0.3268], ["C", "4c", 0.1142, 0.3356, 0.9095], ["C", "4c", 0.1238, 0.369, 0.8029], ["C", "4c", 0.1396, 0.5108, 0.985], ["C", "4c", 0.158, 0.5747, 0.7729], ["C", "4c", 0.1754, 0.0503, 0.3414], ["C", "4c", 0.1692, 0.605, 0.6571], ["C", "4c", 0.1749, 0.7154, 0.9589], ["C", "4c", 0.184, 0.7462, 0.8517], ["C", "4c", 0.2411, 0.4545, 0.6404], ["H", "4c", 0.0006, 0.8712, 0.1633], ["H", "4c", 0.0225, 0.9167, 0.6417], ["H", "4c", 0.0292, 0.1886, 0.3744], ["H", "4c", 0.0476, 0.1511, 0.1766], ["H", "4c", 0.0499, 0.5621, 0.3063], ["H", "4c", 0.0637, 0.9608, 0.4679], ["H", "4c", 0.0878, 0.1774, 0.9342], ["H", "4c", 0.1008, 0.9088, 0.1379], ["H", "4c", 0.1043, 0.2329, 0.7426], ["H", "4c", 0.113, 0.5407, 0.6004], ["H", "4c", 0.1391, 0.6099, 0.4114], ["H", "4c", 0.1481, 0.5839, 0.2735], ["H", "4c", 0.1691, 0.2332, 0.3186], ["H", "4c", 0.1952, 0.8469, 0.021], ["H", "4c", 0.1985, 0.8579, 0.567], ["H", "4c", 0.2111, 0.905, 0.8287], ["H", "4c", 0.2323, 0.2679, 0.6478], ["O", "4c", 0.182, 0.842, 0.6371], ["O", "4c", 0.2247, 0.0202, 0.4516], ["F", "4c", 0.1301, 0.4785, 0.0885]], "relaxed_in": "r²SCAN+rVV10", "before_relaxation": {"source": "a measured one from the Crystallography Open Database", "space_group": "C2", "cell": {"a": 17.069, "b": 5.886, "c": 12.681, "beta": 102.41}, "sites": [["C", "4c", 0.0383, 0, 0.3763], ["C", "4c", 0.0614, 0.9578, 0.1882], ["C", "4c", 0.0959, 0.9126, 0.3091], ["C", "4c", 0.1085, 0.6561, 0.3254], ["C", "4c", 0.1168, 0.3317, 0.9016], ["C", "4c", 0.1288, 0.3679, 0.7984], ["C", "4c", 0.1404, 0.5, 0.9761], ["C", "4c", 0.1619, 0.5632, 0.7705], ["C", "4c", 0.173, 0.0443, 0.3401], ["C", "4c", 0.1749, 0.5955, 0.6564], ["C", "4c", 0.175, 0.6974, 0.9533], ["C", "4c", 0.1863, 0.7308, 0.8484], ["C", "4c", 0.2458, 0.4529, 0.6418], ["H", "4c", 0.0127, 0.8729, 0.1651], ["H", "4c", 0.0129, 0.9274, 0.6469], ["H", "4c", 0.0321, 0.1613, 0.367], ["H", "4c", 0.0504, 0.117, 0.1773], ["H", "4c", 0.0575, 0.5803, 0.3083], ["H", "4c", 0.0594, 0.9663, 0.4511], ["H", "4c", 0.0936, 0.1983, 0.9197], ["H", "4c", 0.0998, 0.9117, 0.147], ["H", "4c", 0.1137, 0.2554, 0.7465], ["H", "4c", 0.1268, 0.5443, 0.6048], ["H", "4c", 0.1339, 0.6261, 0.3992], ["H", "4c", 0.1418, 0.6012, 0.2789], ["H", "4c", 0.1687, 0.2026, 0.3157], ["H", "4c", 0.1908, 0.8074, 0.0063], ["H", "4c", 0.2045, 0.8476, 0.5846], ["H", "4c", 0.2099, 0.8638, 0.8307], ["H", "4c", 0.2417, 0.2896, 0.6548], ["O", "4c", 0.1867, 0.8313, 0.6392], ["O", "4c", 0.2208, 0.014, 0.4495], ["F", "4c", 0.1283, 0.4666, 0.0786]]}}, "values": {"formation_energy_eV_per_atom": -0.236, "energy_above_hull_meV_per_atom": 185, "cohesive_energy_eV_per_atom": 4.68, "band_gap_eV": 4.37, "gap_is_direct": true, "least_direct_gap_eV": 4.37, "density_g_per_cm3": 1.28, "volume_Å3_per_atom": 8.8, "magnetic_order": "none", "covalent_groups_of_non_metals_per_formula_unit": {"C13H17FO2": 1}, "dimensions_of_bonding": 0, "is_polar": true, "nearest_neighbours_Å": {"H–O": 0.98, "C–H": 1.08, "C–F": 1.35, "C–C": 1.38, "C–O": 1.41}, "neighbours": {"C1, C2 and C4": "3 H at 1.09 Å and 1 C at 1.52 to 1.53 Å", "C3": "4 C (1 at 1.51, 1 at 1.52 and 2 at 1.53 Å)", "C5, C6, C11 and C12": "1 H at 1.08 to 1.09 Å and 2 C at 1.38 to 1.40 Å (C–C–C 118 to 121°)", "C7": "1 F at 1.35 Å and 2 C at 1.38 Å", "C8": "3 C (1 at 1.39, 1 at 1.40 and 1 at 1.51 Å)", "C9, C10 and C13": "1 H at 1.09 to 1.10 Å, 1 O at 1.41 to 1.45 Å and 2 C at 1.46 to 1.52 Å", "H1, H2, H3, H4, H5, H6, H7, H8, H9, H10, H11, H12, H13, H14, H16 and H17": "1 C at 1.08 to 1.10 Å", "H15": "1 O at 0.98 Å, facing 1 O at 1.85 Å (O–H···O 155°)", "O1": "1 H at 0.98 Å and 1 C at 1.41 Å", "O2": "2 C at 1.44 and 1.45 Å (61° apart)", "F": "1 C at 1.35 Å"}, "lowest_mixture_of_other_formulas": [{"formula": "CH4", "space_group": "I-43m", "share_of_atoms": 0.455, "formation_energy_eV_per_atom": -0.258, "structure_is_from": "the Materials Project"}, {"formula": "C", "share_of_atoms": 0.303}, {"formula": "(H3O)F", "space_group": "Pnma", "share_of_atoms": 0.151, "formation_energy_eV_per_atom": -1.363, "structure_is_from": "the Materials Project"}, {"formula": "H2O", "space_group": "R-3", "share_of_atoms": 0.091, "formation_energy_eV_per_atom": -1.067, "structure_is_from": "the Materials Project"}], "energy_above_that_mixture_meV_per_atom": 185}, "measured": ["Measured at 143 K: a = 17.069 Å, b = 5.886 Å, c = 12.681 Å and β = 102.41° (Journal of Organic Chemistry, 2005; COD 4020078). The relaxed volume is 6.6% smaller. In the measured cell, the relaxed fractional coordinates put every atom but H within 0.13 Å of its measured place, and every H within 0.28 Å. A measured place of H is often rough, above all where it was found with X-rays, which hardly see H and put it too near the atom that it is bonded to."], "notes_on_the_results": {"notes": ["DFT reaches this structure both by itself and after a learned potential has taken the relaxation's first steps. No distortion of lower symmetry was looked for, except any that an order of spins or orbitals brings, so the crystal may be unstable against one.", "Its volume ends 7% smaller than in the measured structure from which it began. The calculation leaves out thermal and zero-point expansion.", "The strongest bonds, judged by their lengths, form separate C₁₃H₁₇O₂F groups, and the shortest contact between those is H–O at 1.85 Å. Between atoms other than H it is O–O at 2.76 Å.", "No moments survive from a start with parallel spins.", "The band gap is direct, at the zone-boundary point k = (1, 0, 0). The valence bands are as high at the zone-boundary point k = (1, 0, −0.5), to within 0.01 eV. Here k is in the reciprocal axes of the conventional cell."]}, "run_times": {"relaxation_and_ground_state": ["The learned potential PET-MAD, first guess at the structure, which DFT may not use (66 atoms): 39 s on 4 vCPUs (AMD EPYC).", "r²SCAN+rVV10 single point, 2 runs (66 atoms, 16 k-points, spin-polarised): 17 s each on 16 vCPUs (AMD EPYC).", "r²SCAN+rVV10 relaxation, 4 runs (66 atoms): from 17 s (15 k-points, 6 steps) to 42 s (16 k-points, 14 steps) on 16 vCPUs (AMD EPYC), summing to 1.9 min.", "r²SCAN+rVV10 single point with band energies, 2 runs (66 atoms, 25 k-points): 24 s (bands at 28 k-points) and 35 s (bands at 57 k-points) on 16 vCPUs (AMD EPYC).", "Together these used 58 vCPU-minutes."]}}